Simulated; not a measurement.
{"formula": "Au8Sb", "space_group": "I4/mmm", "property": "orbital make-up of the electronic states", "method": {"name": "r²SCAN, with Löwdin's projections of the states", "program": "our DFT code", "known_error": "In our tests on 61 crystals, our DFT code and VASP agreed within 0.05 eV on a centre and 1 point on a share nine times in ten, but another choice of orbitals often changes a share by 10 to 60% of itself, and typically moves a centre by 0.1 eV, or by 0.3 for an early metal's d and 0.7 for a metal's p."}, "notes": ["Our DFT code projects the states on free atoms' orbitals, made orthogonal by Löwdin's method, and our own script averages over energy, so counts and shares are approximate.", "A shell's centre is the mean energy of the middle 80% of its filled states, over all its element's atoms, and its marks are the means around their 10% and 90% points. Its count includes its share of the bonds, so a formally empty shell has one too.", "Energies are from the Fermi level, and states are counted down to −12 eV, or −17 for Sb 5s and Sb 5p. A shell may have gaps between its marks, so its centre is a mean and needn't be a level. Weight in a distant band can pull a mark far out, and the centre too.", "Densities of states are of both spins, and are converged to about 5%, except beside narrow peaks and in dips. Those at the Fermi level are averaged over about 0.1 eV, so beside a steep edge they take in its tail.", "These states are calculated without spin–orbit coupling, which would split Au 5d and Sb 5p."], "caution": "Some of these results are doubtful; see the notes after them.", "structure": {"cell": {"a": 8.921, "c": 4.151}, "sites": [["Au", "8h", 0.3296, 0.3296, 0], ["Au", "8i", 0.3372, 0, 0], ["Sb", "2a", 0, 0, 0]], "relaxed_in": "r²SCAN", "starting_structure": "a calculated one from the Alexandria database"}, "values": {"filled_shells": {"Au 5d": {"electrons_per_atom": 9.8, "centre_eV": -4.34, "lower_mark_eV": -6.3, "upper_mark_eV": -2.5}, "Sb 5s": {"electrons_per_atom": 1.9, "centre_eV": -9.34, "lower_mark_eV": -11.5, "upper_mark_eV": -1.9}, "Sb 5p": {"electrons_per_atom": 3.5, "centre_eV": -4.29, "lower_mark_eV": -7.4, "upper_mark_eV": -0.6}}, "states_at_the_fermi_level_per_eV_per_atom": 0.3, "mean_states_per_eV_per_atom_in_ranges_from_the_fermi_level": {"−1.5 to 0 eV": 0.34, "−0.3 to 0 eV": 0.33, "0 to 0.3 eV": 0.31, "0 to 1.5 eV": 0.28}, "shares_at_the_fermi_level_percent": {"Au 5d": 26, "Sb 5p": 20, "Sb 5s": 3, "the rest": 51}, "states_at_the_fermi_level_per_eV_per_atom_of_its_element": {"Au 5d": 0.087, "Sb 5s": 0.071, "Sb 5p": 0.54}}, "ground_state": {"method": "r²SCAN", "program": "our DFT code", "energy_above_hull_meV_per_atom": 70, "magnetic_order": "none"}, "notes_on_the_results": {"notes": ["Within 1.5 eV of the Fermi level the density of states, per eV and atom and averaged over about 0.1 eV, is highest (0.44) at −1.05 eV. Within 1.5 eV of the Fermi level it is lowest (0.24) at −1.30 eV.", "The rest of the states lies in shells that aren't named, such as most elements' outer s, or in no orbital, as between the atoms. At the Fermi level it is so large that the named shells are a poor description. Most metals' empty p shells aren't projected on, so their neighbours' counts and shares take in part of that weight."]}, "run_times": {"this_property": ["Our DFT code, r²SCAN single point with density of states (9 atoms, 10×10×10 k-mesh, 18×18×18 k-mesh for the density of states): 41 s on 16 vCPUs (AMD EPYC)."]}}